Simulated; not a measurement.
{"formula": "CeOSe", "space_group": "P4/nmm", "property": "spin–orbit splittings at the band edges", "method": {"name": "r²SCAN with spin–orbit coupling", "program": "dft", "known_error": "In our tests on 11 semiconductors with no atom heavier than tellurium, r²SCAN's split-off energies were typically 5% under the measured ones (in Carrier and Wei, arXiv:cond-mat/0403409), while its gaps are usually too narrow, and its spin splittings have had only one test against measurement (Sakano et al., arXiv:1205.3005)."}, "notes": ["The bands, and so the gap, were made self-consistent with spin–orbit coupling, with no atom moved."], "caution": "The crystal's structure or ground state is in some doubt; see the notes after the results.", "structure": {"origin_choice": 2, "cell": {"a": 3.941, "c": 7.012}, "sites": [["Ce", "2c", 0.25, 0.25, 0.1801], ["O", "2a", 0.75, 0.25, 0], ["Se", "2c", 0.25, 0.25, 0.6334]], "relaxed_in": "r²SCAN", "starting_structure": "a calculated one from the Alexandria database"}, "values": {"r²SCAN_gap_without_the_coupling_eV": 0.15, "r²SCAN_gap_with_the_coupling_eV": 0.0}, "ground_state": {"method": "r²SCAN", "program": "dft", "energy_above_hull_meV_per_atom": 0, "magnetic_order": "none"}, "notes_on_the_results": {"notes": ["With the coupling any gap is under 0.05 eV in this functional, so there are no band edges to tell of.", "HSE06 with the coupling keeps a gap, of 0.33 eV.", "The remaining notes are on the crystal's structure and ground state.", "In r²SCAN, a gap as narrow as this crystal's is often half the real one, or less."]}, "run_times": {"this_property": ["r²SCAN+SOC single point with band energies (6 atoms, 128 k-points, with a search for the band edges over many further k-points): 7 s on 16 vCPUs (AMD EPYC)."]}}